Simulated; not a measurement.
{"material": "amorphous Si₇₈Mg₂₂ oxide", "nominal_atomic_percent": {"Mg": 7.91, "O": 64.03, "Si": 28.06}, "how_its_cells_were_made": "The learned potential PET-MAD-S 1.6 cooled 6 melts of about 100 atoms (starting temperature 3800 to 4300 K) at 83 to 95 K/ps, with its pressure corrected to DFT's, to 45% of their starting temperature, and then to 300 K in a few ps. VASP, in r²SCAN+rVV10 without spin, then relaxed each glass's atoms and volume at 0 K. Springs kept the hot anions from pairing. So fast a quench leaves more disorder than a real glass has, and the composition may really crystallise or unmix.", "cell": "Number 5 of 6. One cell's values scatter about the glass's.", "atoms_in_the_cell": {"Mg": 8, "O": 64, "Si": 28}, "structure": {"method": "A learned potential's quench, last relaxed in r²SCAN+rVV10 by our DFT code.", "cubic_cell_side_angstrom": 11.207, "positions_angstrom": {"Mg": [[7.91, 0.75, 1.46], [4.91, 4.38, 8.57], [3.62, 9.37, 7.39], [6.31, 2.22, 10.7], [4.34, 1.57, 8.44], [0.8, 3.73, 10.61], [4.18, 9.68, 0.22], [9.97, 2.67, 8.83]], "O": [[3.77, 1.96, 1.91], [10.93, 9.52, 9.02], [4.57, 6.02, 9.95], [0.85, 4.95, 3.85], [3.66, 4.12, 0.36], [1.45, 3.24, 6.0], [6.94, 3.53, 5.75], [1.04, 0.29, 1.99], [5.16, 11.18, 3.0], [5.75, 5.63, 1.25], [10.52, 2.97, 4.34], [0.5, 0.5, 7.67], [2.83, 7.45, 8.64], [0.23, 9.47, 3.62], [0.49, 7.92, 10.96], [5.92, 2.74, 8.09], [4.44, 8.24, 6.15], [9.38, 7.48, 9.85], [8.56, 3.28, 7.84], [7.7, 6.91, 2.5], [6.31, 1.89, 1.46], [4.68, 8.91, 9.63], [1.88, 2.18, 0.22], [8.93, 6.41, 7.18], [4.62, 11.12, 7.48], [6.46, 0.95, 5.85], [0.33, 0.41, 10.49], [10.78, 4.89, 6.17], [6.0, 4.08, 10.34], [7.04, 0.22, 8.3], [10.35, 6.73, 2.61], [3.1, 7.65, 0.06], [8.35, 4.93, 0.92], [4.38, 1.8, 10.44], [1.04, 0.4, 4.86], [3.28, 3.15, 8.06], [10.12, 0.58, 3.31], [10.03, 3.34, 10.67], [2.01, 5.25, 7.55], [1.6, 5.71, 10.22], [2.72, 10.83, 0.05], [8.05, 1.92, 4.03], [1.55, 6.31, 1.68], [5.46, 2.42, 3.9], [6.03, 8.87, 4.0], [8.02, 9.64, 9.98], [0.67, 3.27, 8.66], [7.77, 0.95, 10.72], [9.26, 2.58, 1.92], [6.79, 7.14, 5.89], [11.0, 4.49, 1.43], [0.25, 7.05, 8.44], [8.99, 5.9, 4.59], [7.57, 10.36, 2.34], [1.92, 9.79, 6.72], [9.53, 0.52, 8.94], [5.39, 9.08, 1.45], [6.66, 9.64, 6.44], [10.53, 10.03, 5.99], [7.24, 7.24, 11.13], [6.59, 5.16, 7.67], [9.08, 8.51, 4.13], [10.89, 7.46, 5.56], [7.06, 7.58, 8.55]], "Si": [[9.9, 6.21, 5.92], [5.88, 8.48, 5.55], [7.11, 3.56, 7.37], [8.06, 11.18, 9.49], [0.34, 3.99, 5.07], [7.32, 6.59, 7.28], [1.82, 3.61, 7.56], [9.53, 2.06, 3.48], [6.7, 2.2, 4.89], [0.31, 5.63, 2.49], [3.95, 7.54, 9.84], [1.5, 0.51, 0.43], [10.84, 8.03, 9.57], [10.49, 8.88, 4.84], [6.16, 11.06, 6.98], [1.67, 6.92, 0.21], [7.86, 8.03, 9.88], [0.39, 11.09, 3.43], [1.66, 6.33, 8.62], [9.56, 3.85, 0.9], [5.01, 4.97, 11.2], [6.1, 9.82, 2.67], [0.79, 10.77, 6.3], [7.28, 6.18, 1.13], [8.97, 7.05, 3.44], [11.03, 11.11, 9.03], [5.2, 1.52, 2.57], [3.51, 2.47, 0.41]]}}, "density": {"method": "The volume that VASP's r²SCAN+rVV10 gave after the learned potential's quench.", "known_error": "It was 4% from the measured density (root mean square) in 45 oxide glasses and dense films.", "g_per_cm3": 2.37}, "thermal_conductivity": {"method": "Calculated by the harmonic theory of Allen and Feldman, in r²SCAN+rVV10 without spin, by our plane-wave PAW DFT code. That relaxed the cell's atoms again at its volume, to 0.003 eV/Å, and found its force constants by perturbation theory, at 500 eV and Γ. They were interpolated to 4×4×4 wavevectors, with the long-ranged forces of the Born charges. A mode's diffusivity sums its couplings to the others by the heat flux, and we gave that sum's delta function a Gaussian's standard deviation of 1.5 meV, which is four spacings of the lower half of the modes. The modes have Bose–Einstein statistics, and the structure is frozen at every temperature. Anharmonicity, the long free paths of sound waves, any electrons' heat and a film's interfaces are left out.", "known_error": "It usually reads low, and it failed its check on films. For about 55 bulk oxide glasses at room temperature, it gave a median 0.8 of the measured value, and 0.65 to 1.1 for eight in ten. About a quarter of those were measured as diffusivities, which we multiplied by our own heat capacities. For 19 oxide and nitride films the median was 0.8 too, but that range was 0.5 to 1.6, and it predicted the changes between one laboratory's films no better than assuming none. In–Zn and In–Ga–Zn oxides read 0.45 to 0.75, and no oxide of Hf or Zr could be checked. Other temperatures are nearly unchecked, and the cold values can be much lower still, as Si₃N₄'s was at 100 K.", "at_300_k_w_per_m_k": 0.922, "along_x_y_and_z_at_300_k_w_per_m_k": [0.841, 0.852, 1.07], "by_temperature_w_per_m_k": {"100 K": 0.471, "150 K": 0.65, "200 K": 0.772, "250 K": 0.858, "300 K": 0.922, "400 K": 1.01, "500 K": 1.06, "600 K": 1.1}}, "dielectric_response": {"method": "Perturbation theory in r²SCAN+rVV10 by our DFT code, on a shifted 2×2×2 mesh, with the ions' part from the harmonic modes at Γ. One soft mode can dominate that part in a cell.", "known_error": "These weren't themselves checked against measurements. In 356 oxide cells both constants were a median 2% above those of a method in VASP, whose static constant erred by about 25% against measured oxides. That one was 1.6 to 1.8 times too high for five of nine films with much La or Zr, and only 0.4 to 0.6 of the four highest measured constants, those of Nb₂O₅, SrTa₂O₆, LaLuO₃ and a bismuth borate.", "electronic_dielectric_constant": 2.27, "static_dielectric_constant": 4.86, "mean_born_charges_e": {"Mg": 1.98, "O": -1.62, "Si": 3.14}}, "run_times": ["r²SCAN+rVV10 relaxation, perturbation theory with a field and Allen–Feldman sums in our DFT code (100 atoms): 397 s on 16 vCPUs (AMD EPYC)."]}